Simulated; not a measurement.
{"formula": "Y12Fe6Ge", "space_group": "Im-3", "property": "magnetic ground state among collinear orders", "method": {"name": "r²SCAN", "program": "dft", "known_error": "On metals of V to Ni other than oxides and halides in our tests, it told rightly whether a magnet has a net moment or is an antiferromagnet in 82 of 96, made strong magnets' net moments 14% too large on average, and gave moments to 13 of 22 that have no magnetic order. Its competing phases and elements may have used any of our builds. Put on one zero, their energies agreed within 0.13 meV per atom in nine of ten, but about one magnetic run in fifty ended in another state."}, "notes": ["The moments are spins alone, and a site's is that within a sphere whose radius is about 0.4 of its atom's shortest bond.", "Moments that are too large can reverse the polarisation's sign, as they do in iron.", "r²SCAN puts the magnetic metals Cr, Fe and Co too low in energy beside many of their compounds, so one that has been made can seem unstable, most of all where that element is among its competing phases.", "In our tests r²SCAN made most magnetic metals' net moments too large, a few by over half. A weak moment can be several times too large, and even a large one may not be real."], "caution": "Some of these results are doubtful; see the notes after them.", "structure": {"cell": {"a": 9.772}, "sites": [["Y", "24g", 0, 0.1933, 0.2949], ["Fe", "12e", 0.1115, 0, 0.5], ["Ge", "2a", 0, 0, 0]], "relaxed_in": "r²SCAN", "starting_structure": "a guess, made by putting other elements into a known structure and scaling its cell"}, "values": {"magnetic_order": "ferromagnetic", "kind_of_order_is_decided_in_this_method": true, "net_moment_μB_per_formula_unit": 8.89, "magnetisation_T": 0.22, "site_moments_μB": {"Y": -0.14, "Fe": 2.24, "Ge": 0.03}, "spin_polarisation_at_fermi_level_percent": -12, "list_of_orders": [{"order": "parallel spins", "energy_meV_per_magnetic_atom": 0}, {"order": "spins opposed in none of the Fe–Fe pairs at 2.18 Å, 1/3 at 3.95 Å and all at 7.42 Å", "energy_meV_per_magnetic_atom": 39}, {"order": "spins opposed in none of the Fe–Fe pairs at 2.18 Å, 2/3 at 3.95 Å and none at 7.42 Å", "energy_meV_per_magnetic_atom": 70}, {"order": "spins opposed in none of the Fe–Fe pairs at 2.18 Å, all at 3.95 Å and all at 7.42 Å", "energy_meV_per_magnetic_atom": 113}, {"order": "spins opposed in all of the Fe–Fe pairs at 2.18 Å, half at 3.95 Å and all at 7.42 Å", "energy_meV_per_magnetic_atom": 224}]}, "ground_state": {"method": "r²SCAN", "program": "dft", "energy_above_hull_meV_per_atom": 125}, "notes_on_the_results": {"notes": ["By their coarse meshes of k-points, the list's energies can be several meV off.", "The polarisation is averaged over about 0.1 eV, and is negative since it favours the minority spin.", "This is the lowest state found from 12 collinear starts. The list's distances and energies, per Fe, are from rougher runs with fewer k-points, on the structure relaxed from parallel spins. With the two compared states relaxed and with the full k-points, the best other state lies 35 meV per Fe higher. The list leaves out further states, from +226 up."]}}